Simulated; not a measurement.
{"material": "amorphous Hf₈₀Al₁₅Zr₅ oxynitride with 27% N", "nominal_atomic_percent": {"Al": 5.56, "Hf": 29.67, "N": 16.99, "O": 45.92, "Zr": 1.85}, "how_its_cells_were_made": "The learned potential PET-MAD-S 1.6 cooled 6 melts of about 102 atoms (starting temperature 4400 to 4500 K) at 96 to 99 K/ps, with its pressure corrected to DFT's, to 45% of their starting temperature, and then to 300 K in a few ps. VASP, in r²SCAN+rVV10 without spin, then relaxed each glass's atoms and volume at 0 K. Springs kept the hot anions from pairing. So fast a quench leaves more disorder than a real glass has, and the composition may really crystallise or unmix.", "cell": "Number 4 of 6. One cell's values scatter about the glass's.", "atoms_in_the_cell": {"Al": 5, "Hf": 30, "N": 17, "O": 46, "Zr": 2}, "structure": {"method": "A learned potential's quench, last relaxed in r²SCAN+rVV10 by our DFT code.", "cubic_cell_side_angstrom": 10.654, "positions_angstrom": {"Al": [[8.84, 3.93, 1.78], [6.11, 0.56, 5.48], [8.78, 3.11, 7.96], [6.98, 7.99, 0.09], [4.57, 6.67, 4.2]], "Hf": [[4.4, 7.81, 7.23], [5.22, 1.88, 8.21], [6.6, 5.87, 1.97], [1.82, 6.58, 1.94], [8.8, 0.73, 6.37], [2.18, 5.12, 7.49], [3.84, 0.96, 3.05], [6.4, 0.74, 1.14], [4.06, 4.07, 2.51], [5.99, 4.86, 6.78], [4.21, 5.4, 9.99], [0.34, 5.1, 10.18], [8.47, 6.0, 8.56], [0.98, 1.48, 7.96], [3.12, 2.68, 5.68], [7.43, 7.96, 6.32], [4.2, 8.52, 0.74], [10.49, 8.05, 7.28], [3.17, 1.8, 10.43], [2.04, 9.81, 5.53], [7.36, 10.17, 8.76], [2.6, 9.74, 8.98], [6.74, 8.96, 3.19], [6.55, 3.39, 10.48], [9.43, 7.28, 2.92], [1.47, 10.12, 1.59], [9.89, 8.32, 0.0], [9.75, 1.43, 10.63], [1.04, 2.82, 2.35], [1.76, 6.52, 5.05]], "N": [[5.3, 4.66, 0.99], [8.76, 9.41, 7.15], [6.79, 0.83, 7.17], [10.56, 0.97, 1.82], [7.89, 7.69, 1.62], [3.38, 0.98, 8.53], [1.12, 1.82, 9.96], [4.93, 2.12, 1.7], [7.18, 3.96, 8.42], [10.41, 6.91, 9.13], [9.51, 1.44, 8.33], [7.99, 2.31, 1.24], [4.51, 3.32, 9.59], [2.76, 2.84, 3.7], [6.46, 1.28, 9.8], [3.27, 10.29, 0.28], [9.08, 6.63, 6.69]], "O": [[0.65, 8.31, 5.33], [8.11, 7.91, 9.48], [7.91, 4.94, 0.5], [4.5, 1.09, 4.98], [8.18, 7.9, 4.33], [0.94, 9.28, 10.34], [10.61, 6.44, 1.03], [9.32, 2.99, 6.25], [5.66, 6.9, 0.08], [10.35, 3.65, 0.87], [6.7, 6.52, 7.79], [7.51, 1.3, 4.69], [0.59, 5.15, 6.02], [6.06, 8.9, 7.72], [10.53, 8.73, 2.06], [9.83, 4.33, 8.77], [9.89, 3.2, 3.43], [6.13, 9.49, 0.07], [5.59, 6.8, 5.69], [2.58, 8.39, 2.08], [0.41, 6.17, 3.57], [4.91, 3.13, 6.6], [7.45, 4.68, 5.52], [1.87, 1.1, 5.98], [1.83, 3.17, 7.29], [1.91, 7.11, 7.19], [5.43, 5.1, 3.59], [3.4, 9.51, 6.98], [0.94, 9.97, 7.63], [2.17, 4.96, 9.5], [10.0, 0.36, 4.8], [2.17, 4.38, 1.5], [6.32, 9.49, 5.08], [3.06, 5.96, 3.41], [3.16, 6.65, 0.52], [3.41, 7.83, 5.1], [2.28, 10.35, 3.59], [7.79, 10.44, 2.4], [8.94, 10.21, 10.32], [3.84, 8.2, 9.25], [5.16, 10.1, 2.45], [5.36, 7.49, 2.75], [2.33, 1.42, 1.68], [8.47, 5.29, 2.98], [4.22, 5.76, 7.96], [3.17, 4.94, 5.74]], "Zr": [[9.37, 4.66, 5.15], [9.04, 1.16, 3.27]]}}, "density": {"method": "The volume that VASP's r²SCAN+rVV10 gave after the learned potential's quench.", "known_error": "It was 4% from the measured density (root mean square) in 45 oxide glasses and dense films.", "g_per_cm3": 9.13}, "thermal_conductivity": {"method": "Calculated by the harmonic theory of Allen and Feldman, in r²SCAN+rVV10 without spin, by our plane-wave PAW DFT code. That relaxed the cell's atoms again at its volume, to 0.003 eV/Å, and found its force constants by perturbation theory, at 500 eV and Γ. They were interpolated to 4×4×4 wavevectors, with the long-ranged forces of the Born charges. A mode's diffusivity sums its couplings to the others by the heat flux, and we gave that sum's delta function a Gaussian's standard deviation of 1.2 meV, which is four spacings of the lower half of the modes. The modes have Bose–Einstein statistics, and the structure is frozen at every temperature. Anharmonicity, the long free paths of sound waves, any electrons' heat and a film's interfaces are left out.", "known_error": "It usually reads low, and it failed its check on films. For about 55 bulk oxide glasses at room temperature, it gave a median 0.8 of the measured value, and 0.65 to 1.1 for eight in ten. About a quarter of those were measured as diffusivities, which we multiplied by our own heat capacities. For 19 oxide and nitride films the median was 0.8 too, but that range was 0.5 to 1.6, and it predicted the changes between one laboratory's films no better than assuming none. In–Zn and In–Ga–Zn oxides read 0.45 to 0.75, and no oxide of Hf or Zr could be checked. Other temperatures are nearly unchecked, and the cold values can be much lower still, as Si₃N₄'s was at 100 K.", "at_300_k_w_per_m_k": 0.811, "along_x_y_and_z_at_300_k_w_per_m_k": [0.794, 0.813, 0.826], "by_temperature_w_per_m_k": {"100 K": 0.393, "150 K": 0.542, "200 K": 0.66, "250 K": 0.747, "300 K": 0.811, "400 K": 0.892, "500 K": 0.937, "600 K": 0.964}}, "dielectric_response": {"method": "Perturbation theory in r²SCAN+rVV10 by our DFT code, on a shifted 2×2×2 mesh, with the ions' part from the harmonic modes at Γ. One soft mode can dominate that part in a cell.", "known_error": "These weren't themselves checked against measurements. In 356 oxide cells both constants were a median 2% above those of a method in VASP, whose static constant erred by about 25% against measured oxides. That one was 1.6 to 1.8 times too high for five of nine films with much La or Zr, and only 0.4 to 0.6 of the four highest measured constants, those of Nb₂O₅, SrTa₂O₆, LaLuO₃ and a bismuth borate.", "electronic_dielectric_constant": 5.25, "static_dielectric_constant": 23.7, "mean_born_charges_e": {"Al": 2.91, "Hf": 4.85, "N": -3.15, "O": -2.55, "Zr": 5.51}}, "run_times": ["r²SCAN+rVV10 relaxation, perturbation theory with a field and Allen–Feldman sums in our DFT code (100 atoms): 798 s on 16 vCPUs (AMD EPYC)."]}